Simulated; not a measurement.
{"formula": "Au2RhIn", "space_group": "P4/mmm", "property": "Mössbauer parameters", "of": {"nucleus": "197Au"}, "method": {"name": "r²SCAN", "program": "dft", "known_error": "Those of linear gold(I) were 11 to 38% too small, and those of square-planar gold(III) up to 1.9 mm/s off, most of all where the measured one is near zero."}, "notes": ["Spin–orbit coupling is left out, which can move the gradients at and beside Au and In. In our tests it moved some heavy elements' by next to nothing, and Bi's in Bi₂Se₃ by over half.", "Where the asymmetry is near 1, the signs and Vzz's axis say little."], "structure": {"cell": {"a": 3.987, "c": 4.281}, "sites": [["Au", "2e", 0, 0.5, 0.5], ["Rh", "1a", 0, 0, 0], ["In", "1c", 0.5, 0.5, 0]], "relaxed_in": "r²SCAN", "starting_structure": "a calculated one from the Alexandria database"}, "values": {"sites": {"Au": {"isomer_shift_mm_per_s": null, "quadrupole_splitting_mm_per_s": 1.79, "Vzz_1e21_V_per_m2": 14.9, "asymmetry": 0.91, "Vzz_axis": "at right angles to c"}}}, "ground_state": {"method": "r²SCAN", "program": "dft", "energy_above_hull_meV_per_atom": 17, "magnetic_order": "none"}, "notes_on_the_results": {"notes": ["The parameters are for atoms at rest. Velocities are for the γ ray of 77.3 keV. The splitting has the sign of eQVzz, for the ground level's tabulated quadrupole moment Q of +547 mb (Stone, IAEA, INDC(NDS)-0833, 2021).", "At Au the isomer shift comes out as +0.78 mm/s.", "By Löwdin's projections in the DFT code, Au's d orbitals hold 9.68 electrons, and dxy + dx²−y² − (dxz + dyz)/2 − dz² is +0.01, with z along the axis of Vzz. These counts move charge from anions to cations, so they compare only between sites with like neighbours, and to about 0.03 electron. A positive imbalance makes Vzz more positive, but uneven p orbitals, which aren't counted, often outweigh it.", "The isomer shift is against a source in Pt, from the density at the nucleus by a straight line that is fitted to the measured shifts of 12 sites. It misses those by nearly a fifth of their range, so the shift isn't given as a value."]}, "run_times": {"this_property": ["r²SCAN single point with electric field gradients (4 atoms, 14,112 k-points): 50 s on 4 vCPUs (Intel Xeon).", "r²SCAN single point with electric field gradients on a coarser k-mesh as a check (4 atoms, 5,780 k-points): 36 s on 4 vCPUs (Intel Xeon).", "r²SCAN single point (4 atoms, 3,136 k-points): 18 s on 4 vCPUs (AMD EPYC).", "Together these used 6.9 vCPU-minutes."]}}